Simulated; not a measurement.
{"material": "amorphous SiO₂/largely crystalline HfO₂ with an oxide layer of 50% Ca and 50% V", "family": "dipole layers between amorphous silica and largely crystalline hafnia", "design": {"dopant": "V", "codopant": "Ca", "share": 50}, "added_cations_1e14_per_cm2": {"Ca": 3.63, "V": 3.63}, "method": "Learned potentials made this structure. NEP89 quenched the two films, and PET-MAD relaxed them, and then, with every mass set to 25 u, melted the middle of the stack at 5000 K, held it at 3200 K for 4.5 ps, cooled it to 1400 K in 9 ps and then to 100 K, and relaxed it. r²SCAN at 500 eV (PAW, Γ point, dipole correction) then relaxed it for up to 12 steps, towards 0.12 eV/Å. Atoms tagged 0 stayed where the potentials put them, and those tagged 2 moved as one body. The undoped stacks' and crystalline oxides' values were calculated beforehand in the DFT code, with the same PAW files. A threshold shift is the vacuum step of a blank, which is the same stack with a layer of HfO₂, less this stack's.", "check_against_measurements": "This method missed its check: for six elements, differences between mean shifts were 0.32 V off, where 0.25 was allowed and predicting no change gives 0.44. That supports a large change's direction, and not its size. The other quantities are unchecked. No measured shift was compared for Ca. No measured shift was compared for V.", "limits": "There is no silicon channel, gate metal or fixed charge, and the layer was put at the interface by hand. The potentials have no explicit long-range electrostatics. PET-MAD's energies favour large dipoles more than r²SCAN's do, so it probably exaggerates differences between layers. The slab's free faces can set its gap. The melt's height is fixed by an assumed volume for each oxide, which the added thickness mostly repeats.", "note": "This is one small glass. Its step scatters from glass to glass by 0.6 to 1.2 V, depending on the layer, so only the mean of many is a prediction. A state's shares are as the DFT code divides it among the atoms, and another division would give other shares.", "zero_of_the_shifts": "The blank only adds HfO₂ to HfO₂, which should shift nothing, yet its vacuum step lies 0.26 ± 0.05 V from that of the stack with no layer, for an unknown cause. So the zero of these shifts is unsure by about that much, and those from the blank were mostly more negative than the measured ones.", "threshold_shift_of_all_cells_V": {"mean": -0.454, "standard_error": 0.074, "cells": 126, "mean_from_the_stack_with_no_layer": -0.197}, "r2SCAN": {"vacuum_step_hafnia_less_silica_eV": -1.186, "slab_gap_eV": 2.469, "highest_filled_state_shares": {"Si": 0.03, "O": 0.95, "Hf": 0.0, "Ca": 0.02, "V": 0.0}, "lowest_empty_state_shares": {"Si": 0.02, "O": 0.29, "Hf": 0.0, "Ca": 0.01, "V": 0.69}, "threshold_shift_V": -0.218, "largest_force_left_eV_per_angstrom": 0.108, "dopants": {"Ca": {"effective_coordination_number": 4.74, "oxygen_bond_angstrom": 2.358, "share_of_its_oxygens_on_Si": 0.39, "share_of_its_oxygens_on_Hf": 0.5}, "V": {"effective_coordination_number": 3.75, "oxygen_bond_angstrom": 1.711, "share_of_its_oxygens_on_Si": 0.13, "share_of_its_oxygens_on_Hf": 0.6}}, "Si_O_Si_bridges": 45, "oxygens_on_one_Si": 6, "O_O_bonds": 0}, "structure_from_the_learned_potentials": {"cell_angstrom": [10.5, 10.5, 29.0], "elements": "Si O Si O O Si Si O Si O O O O Si O Si O O O O Si O Si O O Si Si Si O O O O Si O O Si O O O Si O O O Si O Si O O O O O O O Si Si O O O O O O O Si Si Si O Si O O Si O O O Hf O O O Hf Hf O Hf O O O O O O O O O O Hf O O O Hf O O O Hf O O O O O Hf O O O Hf O Hf O Hf Hf O Hf O O O O O Hf Hf O Hf Hf O O O Hf O Hf Hf O O Hf O O O Hf O Hf Hf Ca O Ca Ca V O O V O Ca O O V V O O O O O O O O", "tags": "0000110001101111111110100001111010101101010011010100110011100000000011001221112122121221222111111121221122212212212212111222111122122112212221111111111111111111111111", "positions_angstrom": [[4.75, 7.036, 8.487], [2.42, 5.132, 5.741], [0.911, 1.338, 6.006], [9.968, 1.146, 5.237], [1.799, 5.23, 13.065], [7.414, 5.696, 9.194], [4.015, 5.354, 6.118], [6.361, 6.863, 8.697], [9.177, 10.267, 5.67], [10.471, 8.774, 9.519], [3.525, 1.644, 11.162], [8.077, 5.046, 7.839], [2.649, 7.699, 12.155], [3.399, 0.435, 10.126], [6.802, 4.343, 9.916], [9.968, 9.272, 12.815], [2.332, 4.581, 10.473], [9.818, 7.723, 12.275], [4.417, 0.658, 8.932], [2.362, 8.201, 9.391], [1.286, 4.648, 9.211], [4.184, 5.686, 7.727], [3.283, 8.093, 10.716], [8.884, 2.545, 7.952], [4.571, 6.675, 5.33], [6.017, 2.934, 6.094], [1.333, 4.062, 6.334], [4.549, 2.253, 12.325], [0.505, 9.454, 14.095], [7.542, 6.429, 12.86], [3.794, 9.612, 11.023], [9.097, 10.41, 7.31], [9.954, 3.732, 11.281], [2.568, 8.235, 5.35], [3.589, 3.541, 12.633], [8.727, 3.839, 6.978], [1.863, 0.282, 9.682], [6.842, 1.541, 9.711], [7.56, 3.459, 5.889], [8.78, 6.485, 11.888], [10.188, 4.301, 6.341], [8.584, 2.862, 11.258], [1.618, 2.688, 5.5], [0.97, 7.788, 8.702], [0.882, 6.186, 8.866], [0.43, 10.189, 10.182], [4.386, 8.223, 7.426], [6.139, 8.612, 15.023], [6.209, 0.022, 7.345], [9.801, 0.76, 9.74], [0.701, 8.116, 7.168], [10.209, 9.089, 5.149], [10.414, 3.953, 9.726], [2.171, 4.012, 12.016], [6.171, 10.5, 5.715], [0.667, 1.459, 7.605], [8.39, 6.441, 10.262], [5.997, 2.762, 11.819], [4.392, 7.122, 10.085], [5.818, 1.536, 5.254], [7.659, 10.104, 5.14], [1.819, 3.884, 7.856], [4.148, 8.184, 5.804], [5.887, 1.155, 8.455], [1.2, 8.951, 5.864], [4.926, 4.071, 5.701], [9.696, 1.158, 8.196], [5.078, 9.391, 5.214], [9.716, 5.129, 12.039], [7.08, 2.908, 10.628], [1.77, 10.483, 5.875], [5.759, 2.565, 7.664], [3.519, 2.489, 19.294], [4.254, 2.479, 23.436], [0.254, 9.483, 21.848], [6.4, 4.203, 20.21], [5.705, 2.908, 17.756], [5.674, 9.373, 19.647], [6.92, 7.729, 22.333], [4.288, 10.297, 18.405], [4.256, 5.978, 23.435], [3.111, 0.73, 23.858], [9.348, 5.242, 18.441], [5.553, 7.728, 23.806], [1.371, 6.046, 18.091], [0.256, 5.981, 21.847], [5.504, 9.482, 21.849], [8.668, 0.135, 16.355], [0.301, 4.229, 23.802], [8.03, 2.479, 22.044], [8.032, 5.98, 22.042], [2.32, 4.03, 18.472], [4.337, 7.809, 19.833], [6.802, 7.7, 20.23], [5.741, 0.764, 15.975], [5.634, 6.072, 19.705], [1.097, 0.598, 16.569], [9.601, 10.49, 18.712], [8.36, 4.23, 23.855], [0.112, 6.123, 19.723], [5.501, 2.48, 21.849], [3.112, 7.73, 23.857], [4.13, 6.32, 14.028], [1.506, 7.64, 20.227], [0.251, 2.478, 21.845], [9.505, 2.478, 23.432], [3.109, 4.23, 23.86], [1.994, 2.074, 14.326], [5.551, 4.228, 23.805], [9.508, 9.478, 23.436], [9.995, 8.053, 16.471], [9.505, 5.978, 23.433], [0.304, 0.73, 23.805], [1.212, 9.101, 15.88], [1.669, 4.23, 22.332], [2.782, 9.48, 22.045], [2.489, 0.796, 18.286], [5.504, 5.979, 21.848], [3.308, 2.009, 16.699], [9.587, 7.915, 19.228], [1.344, 4.482, 20.147], [8.362, 0.731, 23.86], [4.256, 9.48, 23.434], [6.919, 0.73, 22.334], [1.045, 2.431, 18.139], [0.427, 9.385, 19.771], [8.645, 9.051, 17.563], [6.677, 5.683, 17.998], [2.779, 2.48, 22.047], [2.783, 5.978, 22.046], [5.485, 2.476, 19.692], [5.552, 0.731, 23.807], [1.668, 0.729, 22.33], [2.935, 7.346, 18.508], [8.285, 2.927, 17.8], [8.031, 9.48, 22.052], [1.67, 7.729, 22.331], [1.67, 0.467, 20.108], [8.362, 7.727, 23.859], [0.303, 7.731, 23.804], [6.918, 4.229, 22.331], [8.33, 5.098, 15.987], [4.935, 9.306, 16.341], [9.672, 1.581, 17.282], [0.152, 5.729, 16.065], [5.38, 3.43, 15.152], [6.392, 6.339, 14.63], [6.875, 0.09, 14.055], [1.533, 2.504, 15.818], [0.806, 3.088, 11.986], [3.851, 5.415, 18.908], [8.001, 4.653, 17.553], [6.639, 9.039, 17.877], [2.647, 0.057, 13.3], [4.092, 7.617, 17.007], [4.736, 1.062, 13.361], [5.044, 2.313, 16.272], [2.606, 6.647, 13.633], [3.137, 9.63, 15.38], [1.952, 4.164, 16.333], [8.603, 10.016, 12.95], [10.305, 2.732, 15.724], [1.725, 7.162, 15.031], [1.749, 9.138, 18.091], [0.552, 10.036, 11.77], [6.444, 0.748, 20.123]]}, "structure_after_r2SCAN": {"cell_angstrom": [10.5, 10.5, 29.0], "elements": "Si O Si O O Si Si O Si O O O O Si O Si O O O O Si O Si O O Si Si Si O O O O Si O O Si O O O Si O O O Si O Si O O O O O O O Si Si O O O O O O O Si Si Si O Si O O Si O O O Hf O O O Hf Hf O Hf O O O O O O O O O O Hf O O O Hf O O O Hf O O O O O Hf O O O Hf O Hf O Hf Hf O Hf O O O O O Hf Hf O Hf Hf O O O Hf O Hf Hf O O Hf O O O Hf O Hf Hf Ca O Ca Ca V O O V O Ca O O V V O O O O O O O O", "tags": "0000110001101111111110100001111010101101010011010100110011100000000011001221112122121221222111111121221122212212212212111222111122122112212221111111111111111111111111", "positions_angstrom": [[4.75, 7.036, 8.487], [2.42, 5.132, 5.741], [0.911, 1.338, 6.006], [9.968, 1.146, 5.237], [1.732, 5.232, 12.906], [7.386, 5.669, 9.181], [4.015, 5.354, 6.118], [6.361, 6.863, 8.697], [9.177, 10.267, 5.67], [10.452, 8.76, 9.511], [3.519, 1.693, 11.054], [8.077, 5.046, 7.839], [2.624, 7.73, 12.171], [3.38, 0.435, 10.086], [6.748, 4.332, 9.912], [9.802, 9.226, 12.765], [2.334, 4.499, 10.434], [9.712, 7.685, 12.217], [4.4, 0.631, 8.884], [2.355, 8.21, 9.393], [1.266, 4.637, 9.203], [4.184, 5.686, 7.727], [3.269, 8.1, 10.722], [8.884, 2.545, 7.952], [4.571, 6.675, 5.33], [6.017, 2.934, 6.094], [1.333, 4.062, 6.334], [4.474, 2.184, 12.313], [0.288, 9.324, 14.074], [7.424, 6.39, 12.778], [3.775, 9.624, 11.003], [9.097, 10.41, 7.31], [9.894, 3.721, 11.269], [2.568, 8.235, 5.35], [3.484, 3.447, 12.68], [8.727, 3.839, 6.978], [1.824, 0.264, 9.709], [6.795, 1.537, 9.736], [7.56, 3.459, 5.889], [8.698, 6.441, 11.854], [10.188, 4.301, 6.341], [8.526, 2.854, 11.244], [1.618, 2.688, 5.5], [0.97, 7.788, 8.702], [0.897, 6.185, 8.869], [0.383, 10.175, 10.187], [4.386, 8.223, 7.426], [5.956, 8.297, 15.125], [6.209, 0.022, 7.345], [9.775, 0.762, 9.739], [0.701, 8.116, 7.168], [10.209, 9.089, 5.149], [10.374, 3.984, 9.726], [2.127, 3.938, 11.965], [6.171, 10.5, 5.715], [0.667, 1.459, 7.605], [8.384, 6.394, 10.228], [5.92, 2.767, 11.849], [4.376, 7.125, 10.086], [5.818, 1.536, 5.254], [7.659, 10.104, 5.14], [1.819, 3.884, 7.856], [4.148, 8.184, 5.804], [5.887, 1.155, 8.455], [1.2, 8.951, 5.864], [4.926, 4.071, 5.701], [9.696, 1.158, 8.196], [5.078, 9.391, 5.214], [9.627, 5.09, 12.074], [7.01, 2.904, 10.653], [1.77, 10.483, 5.875], [5.759, 2.565, 7.664], [2.997, 2.158, 19.285], [3.682, 2.1, 23.408], [-0.318, 9.104, 21.82], [5.861, 3.82, 20.189], [5.291, 2.45, 17.791], [5.188, 9.003, 19.631], [6.348, 7.35, 22.306], [3.833, 9.982, 18.396], [3.685, 5.599, 23.407], [2.539, 0.351, 23.83], [8.837, 4.894, 18.405], [4.981, 7.349, 23.778], [0.87, 5.711, 18.053], [-0.316, 5.602, 21.82], [4.933, 9.103, 21.822], [8.222, -0.162, 16.197], [-0.271, 3.85, 23.775], [7.458, 2.1, 22.017], [7.461, 5.601, 22.015], [1.809, 3.702, 18.431], [3.831, 7.45, 19.82], [6.281, 7.302, 20.195], [5.289, 0.418, 15.93], [5.129, 5.683, 19.668], [0.758, 0.296, 16.511], [9.167, 10.152, 18.555], [7.789, 3.851, 23.828], [-0.396, 5.779, 19.682], [4.93, 2.102, 21.821], [2.54, 7.351, 23.829], [3.924, 6.23, 14.088], [0.976, 7.29, 20.191], [-0.321, 2.099, 21.817], [8.934, 2.099, 23.404], [2.538, 3.851, 23.833], [1.757, 1.838, 14.27], [4.98, 3.85, 23.777], [8.937, 9.1, 23.408], [9.646, 7.796, 16.345], [8.933, 5.599, 23.405], [-0.268, 0.352, 23.777], [0.919, 8.816, 15.831], [1.097, 3.851, 22.304], [2.21, 9.102, 22.018], [2.03, 0.478, 18.29], [4.933, 5.6, 21.82], [2.881, 1.74, 16.709], [9.098, 7.584, 19.092], [0.811, 4.136, 20.1], [7.791, 0.352, 23.832], [3.684, 9.101, 23.407], [6.347, 0.351, 22.306], [0.544, 2.109, 18.085], [-0.083, 9.036, 19.71], [8.215, 8.734, 17.403], [6.172, 5.257, 17.935], [2.208, 2.102, 22.019], [2.211, 5.6, 22.018], [4.953, 2.081, 19.703], [4.98, 0.352, 23.779], [1.097, 0.35, 22.303], [2.455, 7.009, 18.484], [7.854, 2.64, 17.496], [7.459, 9.101, 22.024], [1.099, 7.351, 22.304], [1.144, 0.118, 20.074], [7.79, 7.348, 23.832], [-0.269, 7.352, 23.776], [6.346, 3.851, 22.304], [7.938, 4.97, 15.888], [4.612, 8.959, 16.34], [9.263, 1.263, 17.148], [-0.23, 5.514, 15.971], [5.042, 3.133, 15.233], [6.23, 6.109, 14.501], [6.721, -0.179, 14.155], [1.171, 2.192, 15.739], [0.743, 3.052, 11.954], [3.353, 5.068, 18.85], [7.554, 4.367, 17.409], [6.222, 8.734, 17.886], [2.518, -0.136, 13.285], [3.651, 7.334, 17.027], [4.605, 0.939, 13.288], [4.631, 1.975, 16.28], [2.439, 6.611, 13.618], [2.865, 9.293, 15.289], [1.482, 3.856, 16.292], [8.428, 9.954, 12.9], [9.941, 2.309, 15.551], [1.425, 6.913, 14.995], [1.3, 8.81, 18.063], [0.431, 10.01, 11.779], [5.939, 0.368, 20.137]]}, "run_times": ["melt and quench of 2 cells with the learned potential PET-MAD, 64 runs (166 atoms): 2,355 to 5,177 s each on 4 vCPUs (AMD EPYC, Intel Xeon).", "r²SCAN relaxation, 128 runs (166 atoms): 123 to 894 s each on 16 vCPUs (AMD EPYC, Intel Xeon).", "HSE06 single point, 4 runs (166 atoms): 862 to 1,132 s each on 16 vCPUs (Intel Xeon)."]}